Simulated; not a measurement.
{"formula": "C6H14N4", "space_group": "C2/c", "property": "effective masses", "method": {"name": "r²SCAN+rVV10 without spin–orbit coupling or phonons, as the bare bands' conductivity masses, averaged over each edge's carriers at 300 K", "program": "The DFT code and BoltzTraP2 26.3.1"}, "notes": ["A carrier's mass is the harmonic mean over directions.", "The distance to the next band is the least at one k-point, among the states within 0.1 eV of the edge.", "A density-of-states mass gives the effective density of states at 300 K, and can lie under the conductivity mass where a band isn't parabolic.", "Coordinates of k are in the reciprocal axes of the conventional cell.", "The remaining notes are on the crystal's structure and ground state.", "In a crystal of molecules, the gap in r²SCAN+rVV10 was typically 35 to 45% narrower than by G₀W₀ in our tests."], "values": {"electron_mass_mₑ": 4.6, "electron_masses_by_direction_mₑ": {"at 10° from c": 2.5, "along b": 7.5, "at 10° from the normal to the bc plane": 8.5}, "electron_density_of_states_mass_mₑ": 7.6, "effective_density_of_conduction_states_at_300_K_per_cm3": 5.3e+20, "conduction_bottom_at": "zone-boundary point k = (0.5, 0.5, −0.5)", "distance_to_the_next_conduction_band_eV": 0.0, "hole_mass_mₑ": 4.3, "hole_masses_by_direction_mₑ": {"along b": 3.6, "at 15° from the normal to the ab plane": 4.3, "at 15° from a": 5.1}, "hole_density_of_states_mass_mₑ": 3.7, "effective_density_of_valence_states_at_300_K_per_cm3": 1.8e+20, "valence_top_at": "Γ", "distance_to_the_next_valence_band_eV": 0.01}, "structure": {"cell": {"a": 10.666, "b": 10.225, "c": 8.696, "beta": 124.83}, "sites": [["C", "8f", 0.1052, 0.1167, 0.4773], ["C", "8f", 0.1585, 0.4621, 0.2281], ["C", "8f", 0.1787, 0.1966, 0.7812], ["H", "8f", -0.004, 0.1615, 0.4309], ["H", "8f", 0.0846, 0.0176, 0.421], ["H", "8f", 0.059, 0.3974, 0.1667], ["H", "8f", 0.0726, 0.2526, 0.7017], ["H", "8f", 0.1573, 0.1731, 0.4198], ["H", "8f", 0.1453, 0.4809, 0.6134], ["H", "8f", 0.1615, 0.4724, 0.829], ["N", "8f", 0.2013, 0.1121, 0.6796], ["N", "8f", 0.2243, 0.293, 0.039]], "relaxed_in": "r²SCAN+rVV10", "starting_structure": "a measured one from the Crystallography Open Database"}, "ground_state": {"method": "r²SCAN+rVV10", "program": "dft", "energy_above_hull_meV_per_atom": 200, "magnetic_order": "none"}, "notes_on_the_results": {"notes": ["The remaining notes are on the crystal's structure and ground state.", "Its volume ends 7% smaller and its cell's b ends 6% shorter than in the measured structure from which it began. The calculation leaves out thermal and zero-point expansion."], "on_the_method": {"known_error": "We have no test on crystals of molecules or on bands as narrow as its electrons' and holes', whose masses depend strongly on the functional, and whose real carriers often hop as small polarons."}}, "run_times": {"this_property": ["r²SCAN+rVV10 single point with band energies, 6 runs (48 atoms, 3×3×3 k-mesh): from 7 s (bands at 44 k-points) to 24 s (bands at 320 k-points) on 16 vCPUs (AMD EPYC), summing to 1.7 min.", "BoltzTraP2, band interpolation and Boltzmann transport (48 atoms, 5 bands, 702 irreducible k-points): 30 s on 4 vCPUs (AMD EPYC).", "Together these used 29 vCPU-minutes."]}}